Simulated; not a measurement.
{"formula": "Sc2O2(SeO3)", "space_group": "P2_1/c", "property": "shifts of the vibrations at Γ with pressure", "method": {"name": "harmonic modes at Γ, from force constants by perturbation theory in r²SCAN, in cells with 2% less and more volume, with the shape and atoms relaxed", "program": "The DFT code, with our own scripts for the modes and their slopes", "known_error": "In our tests on 14 insulators without moments, half of 62 measured slopes, all under 10 cm⁻¹ per GPa, were met within 0.4, and nine in ten within 1.1."}, "notes": ["A Grüneisen parameter is −d ln ν/d ln V, and a slope is that times the frequency over the bulk modulus, both at zero pressure and 0 K.", "In our tests, two codes' Grüneisen parameters differed by up to 0.15 for lines above 170 cm⁻¹, and mostly by up to 0.4 for those from 90 to 150, and none under 90 was compared. For a line near 90 cm⁻¹ that pressure softens fast, they were −5.9 and −4.4.", "Polar modes are taken at their transverse frequencies.", "The cell's angles change too, so the axes' changes needn't add up to the volume's.", "The remaining notes are on the crystal's structure and ground state.", "The gap in r²SCAN is typically 20 to 30% too narrow, by our tests."], "structure": {"cell": {"a": 7.9, "b": 5.277, "c": 11.22, "beta": 113.14}, "sites": [["Sc", "4e", 0.0191, 0.0453, 0.1503], ["Sc", "4e", 0.1984, 0.0199, 0.4989], ["Se", "4e", 0.4047, 0.109, 0.8346], ["O", "4e", 0.0365, 0.7498, 0.5323], ["O", "4e", 0.1118, 0.6386, 0.8209], ["O", "4e", 0.2584, 0.1394, 0.9145], ["O", "4e", 0.2672, 0.2341, 0.6867], ["O", "4e", 0.4531, 0.6473, 0.1008]], "relaxed_in": "r²SCAN", "starting_structure": "a calculated one from the Materials Cloud three-dimensional crystals database, as copied in the data set Massive Atomic Diversity"}, "values": {"highest_mode_slope_cm-1_per_GPa": 5.5, "highest_mode_gruneisen_parameter": 0.57, "least_gruneisen_parameter_of_modes_from_50_cm-1": -1.5, "modes": [{"frequency_cm-1": 84, "symmetry": "Au", "allowed_in": "infrared", "gruneisen_parameter": 0.4, "slope_cm-1_per_GPa": 0.4, "kinetic_energy_and_motion": "Se 41%, O 32%, Sc 27%"}, {"frequency_cm-1": 85, "symmetry": "Ag", "allowed_in": "Raman", "gruneisen_parameter": -0.4, "slope_cm-1_per_GPa": -0.4, "kinetic_energy_and_motion": "Se 60%, O 33%; shifts SeO₃ groups"}, {"frequency_cm-1": 87, "symmetry": "Bu", "allowed_in": "infrared", "gruneisen_parameter": -0.8, "slope_cm-1_per_GPa": -0.8, "kinetic_energy_and_motion": "Se 48%, O 43%; shifts SeO₃ groups"}, {"frequency_cm-1": 92, "symmetry": "Bg", "allowed_in": "Raman", "gruneisen_parameter": -0.8, "slope_cm-1_per_GPa": -0.9, "kinetic_energy_and_motion": "Se 53%, O 31%, Sc 16%; shifts SeO₃ groups"}, {"frequency_cm-1": 106, "symmetry": "Au", "allowed_in": "infrared", "gruneisen_parameter": -1.5, "slope_cm-1_per_GPa": -1.7, "kinetic_energy_and_motion": "O 53%, Se 30%, Sc 17%"}, {"frequency_cm-1": 116, "symmetry": "Bg", "allowed_in": "Raman", "gruneisen_parameter": -0.3, "slope_cm-1_per_GPa": -0.4, "kinetic_energy_and_motion": "Se 42%, O 39%, Sc 19%; shifts SeO₃ groups"}, {"frequency_cm-1": 118, "symmetry": "Ag", "allowed_in": "Raman", "gruneisen_parameter": -0.1, "slope_cm-1_per_GPa": -0.1, "kinetic_energy_and_motion": "O 49%, Se 39%"}, {"frequency_cm-1": 126, "symmetry": "Bu", "allowed_in": "infrared", "gruneisen_parameter": -0.5, "slope_cm-1_per_GPa": -0.7, "kinetic_energy_and_motion": "O 51%, Sc 33%, Se 16%"}, {"frequency_cm-1": 136, "symmetry": "Bg", "allowed_in": "Raman", "gruneisen_parameter": 0.6, "slope_cm-1_per_GPa": 0.9, "kinetic_energy_and_motion": "Se 63%, O 35%; shifts SeO₃ groups"}, {"frequency_cm-1": 141, "symmetry": "Ag", "allowed_in": "Raman", "gruneisen_parameter": 0.9, "slope_cm-1_per_GPa": 1.4, "kinetic_energy_and_motion": "Se 39%, O 31%, Sc 30%"}, {"frequency_cm-1": 142, "symmetry": "Au", "allowed_in": "infrared", "gruneisen_parameter": 0.1, "slope_cm-1_per_GPa": 0.1, "kinetic_energy_and_motion": "Se 41%, O 34%, Sc 26%; shifts SeO₃ groups"}, {"frequency_cm-1": 143, "symmetry": "Bu", "allowed_in": "infrared", "gruneisen_parameter": -0.2, "slope_cm-1_per_GPa": -0.4, "kinetic_energy_and_motion": "O 44%, Sc 36%, Se 19%"}, {"frequency_cm-1": 154, "symmetry": "Ag", "allowed_in": "Raman", "gruneisen_parameter": -0.5, "slope_cm-1_per_GPa": -0.8, "kinetic_energy_and_motion": "O 66%, Sc 22%"}, {"frequency_cm-1": 165, "symmetry": "Bg", "allowed_in": "Raman", "gruneisen_parameter": 0.2, "slope_cm-1_per_GPa": 0.4, "kinetic_energy_and_motion": "O 55%, Sc 30%"}, {"frequency_cm-1": 170, "symmetry": "Au", "allowed_in": "infrared", "gruneisen_parameter": -0.29, "slope_cm-1_per_GPa": -0.5, "kinetic_energy_and_motion": "O 78%, Sc 16%; turns SeO₃ groups"}, {"frequency_cm-1": 181, "symmetry": "Bu", "allowed_in": "infrared", "gruneisen_parameter": 0.96, "slope_cm-1_per_GPa": 1.9, "kinetic_energy_and_motion": "O 71%, Sc 22%; turns SeO₃ groups"}, {"frequency_cm-1": 181, "symmetry": "Bg", "allowed_in": "Raman", "gruneisen_parameter": 1.29, "slope_cm-1_per_GPa": 2.5, "kinetic_energy_and_motion": "O 51%, Sc 39%"}, {"frequency_cm-1": 185, "symmetry": "Ag", "allowed_in": "Raman", "gruneisen_parameter": 1.15, "slope_cm-1_per_GPa": 2.3, "kinetic_energy_and_motion": "Se 37%, Sc 34%, O 29%"}, {"frequency_cm-1": 194, "symmetry": "Ag", "allowed_in": "Raman", "gruneisen_parameter": 0.64, "slope_cm-1_per_GPa": 1.4, "kinetic_energy_and_motion": "O 52%, Sc 42%"}, {"frequency_cm-1": 200, "symmetry": "Au", "allowed_in": "infrared", "gruneisen_parameter": 1.29, "slope_cm-1_per_GPa": 2.8, "kinetic_energy_and_motion": "O 48%, Sc 40%"}, {"frequency_cm-1": 210, "symmetry": "Au", "allowed_in": "infrared", "gruneisen_parameter": 1.04, "slope_cm-1_per_GPa": 2.4, "kinetic_energy_and_motion": "O 64%, Sc 24%"}, {"frequency_cm-1": 212, "symmetry": "Bg", "allowed_in": "Raman", "gruneisen_parameter": 0.8, "slope_cm-1_per_GPa": 1.9, "kinetic_energy_and_motion": "Sc 46%, O 46%"}, {"frequency_cm-1": 218, "symmetry": "Bu", "allowed_in": "infrared", "gruneisen_parameter": 0.73, "slope_cm-1_per_GPa": 1.8, "kinetic_energy_and_motion": "Sc 78%, O 21%"}, {"frequency_cm-1": 224, "symmetry": "Ag", "allowed_in": "Raman", "gruneisen_parameter": 1.44, "slope_cm-1_per_GPa": 3.5, "kinetic_energy_and_motion": "Sc 66%, O 33%"}, {"frequency_cm-1": 224, "symmetry": "Bu", "allowed_in": "infrared", "gruneisen_parameter": 0.48, "slope_cm-1_per_GPa": 1.2, "kinetic_energy_and_motion": "O 60%, Se 31%"}, {"frequency_cm-1": 229, "symmetry": "Au", "allowed_in": "infrared", "gruneisen_parameter": 0.96, "slope_cm-1_per_GPa": 2.4, "kinetic_energy_and_motion": "Sc 78%, O 21%"}, {"frequency_cm-1": 235, "symmetry": "Bg", "allowed_in": "Raman", "gruneisen_parameter": 0.4, "slope_cm-1_per_GPa": 1.0, "kinetic_energy_and_motion": "Sc 63%, O 35%"}, {"frequency_cm-1": 240, "symmetry": "Au", "allowed_in": "infrared", "gruneisen_parameter": 1.12, "slope_cm-1_per_GPa": 2.9, "kinetic_energy_and_motion": "Sc 49%, Se 31%, O 20%"}, {"frequency_cm-1": 243, "symmetry": "Bg", "allowed_in": "Raman", "gruneisen_parameter": 1.56, "slope_cm-1_per_GPa": 4.2, "kinetic_energy_and_motion": "O 59%, Sc 30%"}, {"frequency_cm-1": 245, "symmetry": "Ag", "allowed_in": "Raman", "gruneisen_parameter": 0.88, "slope_cm-1_per_GPa": 2.4, "kinetic_energy_and_motion": "O 59%, Sc 31%"}, {"frequency_cm-1": 246, "symmetry": "Bu", "allowed_in": "infrared", "gruneisen_parameter": 0.88, "slope_cm-1_per_GPa": 2.4, "kinetic_energy_and_motion": "Sc 50%, O 43%"}, {"frequency_cm-1": 253, "symmetry": "Ag", "allowed_in": "Raman", "gruneisen_parameter": 1.12, "slope_cm-1_per_GPa": 3.1, "kinetic_energy_and_motion": "Sc 45%, O 43%"}, {"frequency_cm-1": 265, "symmetry": "Bg", "allowed_in": "Raman", "gruneisen_parameter": 0.89, "slope_cm-1_per_GPa": 2.6, "kinetic_energy_and_motion": "Sc 63%, O 29%"}, {"frequency_cm-1": 270, "symmetry": "Bu", "allowed_in": "infrared", "gruneisen_parameter": 1.31, "slope_cm-1_per_GPa": 3.9, "kinetic_energy_and_motion": "O 68%, Sc 24%"}, {"frequency_cm-1": 272, "symmetry": "Au", "allowed_in": "infrared", "gruneisen_parameter": 0.98, "slope_cm-1_per_GPa": 2.9, "kinetic_energy_and_motion": "O 52%, Sc 41%"}, {"frequency_cm-1": 277, "symmetry": "Bg", "allowed_in": "Raman", "gruneisen_parameter": 0.72, "slope_cm-1_per_GPa": 2.2, "kinetic_energy_and_motion": "O 66%, Sc 32%"}, {"frequency_cm-1": 277, "symmetry": "Ag", "allowed_in": "Raman", "gruneisen_parameter": 1.08, "slope_cm-1_per_GPa": 3.3, "kinetic_energy_and_motion": "Sc 76%, O 19%"}, {"frequency_cm-1": 298, "symmetry": "Au", "allowed_in": "infrared", "gruneisen_parameter": 0.86, "slope_cm-1_per_GPa": 2.8, "kinetic_energy_and_motion": "O 61%, Sc 30%"}, {"frequency_cm-1": 303, "symmetry": "Bu", "allowed_in": "infrared", "gruneisen_parameter": 1.29, "slope_cm-1_per_GPa": 4.3, "kinetic_energy_and_motion": "Sc 44%, O 39%, Se 16%"}, {"frequency_cm-1": 308, "symmetry": "Ag", "allowed_in": "Raman", "gruneisen_parameter": 0.76, "slope_cm-1_per_GPa": 2.6, "kinetic_energy_and_motion": "O 68%, Sc 31%"}, {"frequency_cm-1": 329, "symmetry": "Bg", "allowed_in": "Raman", "gruneisen_parameter": 1.03, "slope_cm-1_per_GPa": 3.7, "kinetic_energy_and_motion": "Sc 75%, O 16%"}, {"frequency_cm-1": 330, "symmetry": "Ag", "allowed_in": "Raman", "gruneisen_parameter": 0.93, "slope_cm-1_per_GPa": 3.4, "kinetic_energy_and_motion": "Sc 60%, O 35%"}, {"frequency_cm-1": 332, "symmetry": "Au", "allowed_in": "infrared", "gruneisen_parameter": 0.81, "slope_cm-1_per_GPa": 2.9, "kinetic_energy_and_motion": "O 65%, Sc 31%"}, {"frequency_cm-1": 334, "symmetry": "Bu", "allowed_in": "infrared", "gruneisen_parameter": 1.25, "slope_cm-1_per_GPa": 4.6, "kinetic_energy_and_motion": "O 59%, Sc 37%; stretches Sc–O"}, {"frequency_cm-1": 343, "symmetry": "Au", "allowed_in": "infrared", "gruneisen_parameter": 1.43, "slope_cm-1_per_GPa": 5.4, "kinetic_energy_and_motion": "O 54%, Sc 44%; stretches Sc–O"}, {"frequency_cm-1": 354, "symmetry": "Bu", "allowed_in": "infrared", "gruneisen_parameter": 1.15, "slope_cm-1_per_GPa": 4.5, "kinetic_energy_and_motion": "O 65%, Sc 28%; stretches Sc–O"}, {"frequency_cm-1": 359, "symmetry": "Bg", "allowed_in": "Raman", "gruneisen_parameter": 0.82, "slope_cm-1_per_GPa": 3.2, "kinetic_energy_and_motion": "O 87%"}, {"frequency_cm-1": 370, "symmetry": "Ag", "allowed_in": "Raman", "gruneisen_parameter": 0.88, "slope_cm-1_per_GPa": 3.6, "kinetic_energy_and_motion": "O 92%; stretches Sc–O"}, {"frequency_cm-1": 375, "symmetry": "Bg", "allowed_in": "Raman", "gruneisen_parameter": 0.83, "slope_cm-1_per_GPa": 3.4, "kinetic_energy_and_motion": "O 86%"}, {"frequency_cm-1": 377, "symmetry": "Au", "allowed_in": "infrared", "gruneisen_parameter": 0.84, "slope_cm-1_per_GPa": 3.5, "kinetic_energy_and_motion": "Sc 62%, O 38%; stretches Sc–O"}, {"frequency_cm-1": 379, "symmetry": "Bu", "allowed_in": "infrared", "gruneisen_parameter": 0.64, "slope_cm-1_per_GPa": 2.7, "kinetic_energy_and_motion": "O 72%, Sc 19%; bends SeO₃ groups"}, {"frequency_cm-1": 387, "symmetry": "Bg", "allowed_in": "Raman", "gruneisen_parameter": 0.85, "slope_cm-1_per_GPa": 3.6, "kinetic_energy_and_motion": "O 52%, Sc 46%; stretches Sc–O"}, {"frequency_cm-1": 388, "symmetry": "Au", "allowed_in": "infrared", "gruneisen_parameter": 0.75, "slope_cm-1_per_GPa": 3.2, "kinetic_energy_and_motion": "O 87%; stretches Sc–O"}, {"frequency_cm-1": 390, "symmetry": "Ag", "allowed_in": "Raman", "gruneisen_parameter": 0.93, "slope_cm-1_per_GPa": 4.0, "kinetic_energy_and_motion": "O 66%, Sc 24%; bends SeO₃ groups"}, {"frequency_cm-1": 395, "symmetry": "Bu", "allowed_in": "infrared", "gruneisen_parameter": 0.85, "slope_cm-1_per_GPa": 3.7, "kinetic_energy_and_motion": "O 73%, Sc 25%; stretches Sc–O"}, {"frequency_cm-1": 400, "symmetry": "Au", "allowed_in": "infrared", "gruneisen_parameter": 0.69, "slope_cm-1_per_GPa": 3.0, "kinetic_energy_and_motion": "O 78%; bends SeO₃ groups"}, {"frequency_cm-1": 402, "symmetry": "Bg", "allowed_in": "Raman", "gruneisen_parameter": 1.08, "slope_cm-1_per_GPa": 4.8, "kinetic_energy_and_motion": "O 60%, Sc 39%; stretches Sc–O"}, {"frequency_cm-1": 413, "symmetry": "Ag", "allowed_in": "Raman", "gruneisen_parameter": 1.03, "slope_cm-1_per_GPa": 4.7, "kinetic_energy_and_motion": "O 85%; stretches Sc–O"}, {"frequency_cm-1": 417, "symmetry": "Ag", "allowed_in": "Raman", "gruneisen_parameter": 0.77, "slope_cm-1_per_GPa": 3.5, "kinetic_energy_and_motion": "O 75%, Sc 22%; stretches Sc–O"}, {"frequency_cm-1": 426, "symmetry": "Bg", "allowed_in": "Raman", "gruneisen_parameter": 0.79, "slope_cm-1_per_GPa": 3.7, "kinetic_energy_and_motion": "O 72%, Sc 25%; stretches Sc–O"}, {"frequency_cm-1": 427, "symmetry": "Au", "allowed_in": "infrared", "gruneisen_parameter": 0.92, "slope_cm-1_per_GPa": 4.3, "kinetic_energy_and_motion": "O 85%; stretches Sc–O"}, {"frequency_cm-1": 434, "symmetry": "Ag", "allowed_in": "Raman", "gruneisen_parameter": 0.85, "slope_cm-1_per_GPa": 4.0, "kinetic_energy_and_motion": "Sc 51%, O 48%; stretches Sc–O"}, {"frequency_cm-1": 436, "symmetry": "Bu", "allowed_in": "infrared", "gruneisen_parameter": 1.08, "slope_cm-1_per_GPa": 5.2, "kinetic_energy_and_motion": "O 83%; bends SeO₃ groups"}, {"frequency_cm-1": 443, "symmetry": "Bg", "allowed_in": "Raman", "gruneisen_parameter": 1.05, "slope_cm-1_per_GPa": 5.1, "kinetic_energy_and_motion": "O 68%, Sc 27%; stretches Sc–O"}, {"frequency_cm-1": 446, "symmetry": "Bu", "allowed_in": "infrared", "gruneisen_parameter": 0.71, "slope_cm-1_per_GPa": 3.5, "kinetic_energy_and_motion": "Sc 50%, O 48%"}, {"frequency_cm-1": 448, "symmetry": "Au", "allowed_in": "infrared", "gruneisen_parameter": 1.2, "slope_cm-1_per_GPa": 5.9, "kinetic_energy_and_motion": "O 81%; stretches Sc–O"}, {"frequency_cm-1": 449, "symmetry": "Bg", "allowed_in": "Raman", "gruneisen_parameter": 0.71, "slope_cm-1_per_GPa": 3.5, "kinetic_energy_and_motion": "O 83%; stretches Sc–O"}, {"frequency_cm-1": 462, "symmetry": "Ag", "allowed_in": "Raman", "gruneisen_parameter": 0.85, "slope_cm-1_per_GPa": 4.3, "kinetic_energy_and_motion": "O 84%; bends SeO₃ groups"}, {"frequency_cm-1": 462, "symmetry": "Bu", "allowed_in": "infrared", "gruneisen_parameter": 0.84, "slope_cm-1_per_GPa": 4.3, "kinetic_energy_and_motion": "O 66%, Sc 23%; stretches Sc–O"}, {"frequency_cm-1": 474, "symmetry": "Bu", "allowed_in": "infrared", "gruneisen_parameter": 1.33, "slope_cm-1_per_GPa": 6.9, "kinetic_energy_and_motion": "O 83%, Sc 16%; stretches Sc–O"}, {"frequency_cm-1": 495, "symmetry": "Ag", "allowed_in": "Raman", "gruneisen_parameter": 0.89, "slope_cm-1_per_GPa": 4.8, "kinetic_energy_and_motion": "O 84%; stretches Sc–O"}, {"frequency_cm-1": 502, "symmetry": "Au", "allowed_in": "infrared", "gruneisen_parameter": 0.97, "slope_cm-1_per_GPa": 5.3, "kinetic_energy_and_motion": "O 88%; stretches Sc–O"}, {"frequency_cm-1": 510, "symmetry": "Bg", "allowed_in": "Raman", "gruneisen_parameter": 0.89, "slope_cm-1_per_GPa": 5.0, "kinetic_energy_and_motion": "O 87%; stretches Sc–O"}, {"frequency_cm-1": 523, "symmetry": "Ag", "allowed_in": "Raman", "gruneisen_parameter": 1.21, "slope_cm-1_per_GPa": 6.9, "kinetic_energy_and_motion": "O 94%; stretches Sc–O"}, {"frequency_cm-1": 523, "symmetry": "Bu", "allowed_in": "infrared", "gruneisen_parameter": 0.75, "slope_cm-1_per_GPa": 4.3, "kinetic_energy_and_motion": "O 88%; stretches Sc–O"}, {"frequency_cm-1": 559, "symmetry": "Au", "allowed_in": "infrared", "gruneisen_parameter": 1.02, "slope_cm-1_per_GPa": 6.3, "kinetic_energy_and_motion": "O 93%; stretches Sc–O"}, {"frequency_cm-1": 612, "symmetry": "Bg", "allowed_in": "Raman", "gruneisen_parameter": 0.9, "slope_cm-1_per_GPa": 6.0, "kinetic_energy_and_motion": "O 88%; stretches Sc–O"}, {"frequency_cm-1": 616, "symmetry": "Au", "allowed_in": "infrared", "gruneisen_parameter": 0.88, "slope_cm-1_per_GPa": 6.0, "kinetic_energy_and_motion": "O 78%, Sc 20%; stretches Sc–O"}, {"frequency_cm-1": 619, "symmetry": "Bu", "allowed_in": "infrared", "gruneisen_parameter": 0.85, "slope_cm-1_per_GPa": 5.8, "kinetic_energy_and_motion": "O 92%; stretches Sc–O"}, {"frequency_cm-1": 631, "symmetry": "Bg", "allowed_in": "Raman", "gruneisen_parameter": 0.8, "slope_cm-1_per_GPa": 5.5, "kinetic_energy_and_motion": "O 94%; stretches Sc–O"}, {"frequency_cm-1": 641, "symmetry": "Ag", "allowed_in": "Raman", "gruneisen_parameter": 0.85, "slope_cm-1_per_GPa": 6.0, "kinetic_energy_and_motion": "O 95%; stretches Sc–O"}, {"frequency_cm-1": 674, "symmetry": "Ag", "allowed_in": "Raman", "gruneisen_parameter": 0.65, "slope_cm-1_per_GPa": 4.8, "kinetic_energy_and_motion": "O 83%, Se 16%; stretches Se–O antisymmetrically"}, {"frequency_cm-1": 708, "symmetry": "Bu", "allowed_in": "infrared", "gruneisen_parameter": 0.6, "slope_cm-1_per_GPa": 4.7, "kinetic_energy_and_motion": "O 88%; stretches Se–O antisymmetrically"}, {"frequency_cm-1": 711, "symmetry": "Au", "allowed_in": "infrared", "gruneisen_parameter": 0.5, "slope_cm-1_per_GPa": 3.9, "kinetic_energy_and_motion": "O 84%; stretches Se–O antisymmetrically"}, {"frequency_cm-1": 713, "symmetry": "Bg", "allowed_in": "Raman", "gruneisen_parameter": 0.63, "slope_cm-1_per_GPa": 4.9, "kinetic_energy_and_motion": "O 86%; stretches Se–O antisymmetrically"}, {"frequency_cm-1": 752, "symmetry": "Ag", "allowed_in": "Raman", "gruneisen_parameter": 0.53, "slope_cm-1_per_GPa": 4.4, "kinetic_energy_and_motion": "O 85%; stretches Se–O antisymmetrically"}, {"frequency_cm-1": 769, "symmetry": "Bu", "allowed_in": "infrared", "gruneisen_parameter": 0.49, "slope_cm-1_per_GPa": 4.1, "kinetic_energy_and_motion": "O 87%; stretches Se–O"}, {"frequency_cm-1": 771, "symmetry": "Au", "allowed_in": "infrared", "gruneisen_parameter": 0.53, "slope_cm-1_per_GPa": 4.5, "kinetic_energy_and_motion": "O 86%; stretches Se–O"}, {"frequency_cm-1": 806, "symmetry": "Bg", "allowed_in": "Raman", "gruneisen_parameter": 0.53, "slope_cm-1_per_GPa": 4.7, "kinetic_energy_and_motion": "O 85%; stretches Se–O"}, {"frequency_cm-1": 869, "symmetry": "Ag", "allowed_in": "Raman", "gruneisen_parameter": 0.59, "slope_cm-1_per_GPa": 5.6, "kinetic_energy_and_motion": "O 91%; stretches Se–O"}, {"frequency_cm-1": 871, "symmetry": "Au", "allowed_in": "infrared", "gruneisen_parameter": 0.6, "slope_cm-1_per_GPa": 5.7, "kinetic_energy_and_motion": "O 90%; stretches Se–O"}, {"frequency_cm-1": 876, "symmetry": "Bu", "allowed_in": "infrared", "gruneisen_parameter": 0.57, "slope_cm-1_per_GPa": 5.5, "kinetic_energy_and_motion": "O 89%; stretches Se–O"}, {"frequency_cm-1": 884, "symmetry": "Bg", "allowed_in": "Raman", "gruneisen_parameter": 0.57, "slope_cm-1_per_GPa": 5.5, "kinetic_energy_and_motion": "O 89%; stretches Se–O"}], "bulk_modulus_GPa": 91, "percent_change_of_axes_for_1_percent_of_volume": {"a": 0.47, "b": 0.33, "c": 0.3}}, "ground_state": {"method": "r²SCAN", "program": "dft", "energy_above_hull_meV_per_atom": 0, "magnetic_order": "none"}, "notes_on_the_results": {"notes": ["A separate calculation of its harmonic spectrum, by frozen waves, found no imaginary mode at its own wavevectors."]}, "run_times": {"this_property": ["r²SCAN relaxation in a fixed cell, 7 runs (32 atoms, 96 k-points): from 26 s (2 steps) to 54 s (6 steps) on 16 vCPUs (AMD EPYC), summing to 4.7 min.", "r²SCAN DFPT Γ-point phonons with their ground state, 3 runs (32 atoms, 24 k-points): 44 to 79 s each on 16 vCPUs (AMD EPYC), summing to 3.1 min.", "Together these used 2.1 vCPU-hours."]}}